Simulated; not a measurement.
{"formula": "SrLa4In5", "space_group": "P4/mmm", "property": "relaxed structure and formation energy", "method": {"name": "r²SCAN", "program": "dft", "known_error": "On alloys and other crystals with few anions or none in our tests, it missed measured formation enthalpies by 0.05 eV per atom and volumes by 1.5% on average. Its competing phases and elements may have used any of our builds. Put on one zero, their energies agreed within 0.13 meV per atom in nine of ten, but about one magnetic run in fifty ended in another state."}, "notes": ["A learned potential took the relaxation's first steps, and DFT finished it. No distortion of lower symmetry was looked for, except any that an order of spins or orbitals brings, so the crystal may be unstable against one.", "The hull is built from a list of measured and predicted phases of these elements, in the same method. Most of those were relaxed by a learned potential and then loosely by DFT, which in a few left the potential's cell as it was.", "The states at the Fermi level are averaged over about 0.1 eV.", "A label such as La1 counts that element's sites, in the structure's order.", "The formation energy is relative to fcc Sr (ferromagnetic in r²SCAN, unlike the real metal; the moments lower that metal by about 8 meV per Sr atom), double hcp La and tetragonal In.", "Our list of phases has no other structure of this formula, so none was compared."], "structure": {"cell": {"a": 3.981, "c": 19.869}, "sites": [["Sr", "1a", 0, 0, 0], ["La", "2g", 0, 0, 0.2015], ["La", "2g", 0, 0, 0.4012], ["In", "1d", 0.5, 0.5, 0.5], ["In", "2h", 0.5, 0.5, 0.1059], ["In", "2h", 0.5, 0.5, 0.3033]], "relaxed_in": "r²SCAN", "before_relaxation": {"source": "a calculated one from the Alexandria database", "space_group": "P4/mmm", "cell": {"a": 3.966, "c": 20.003}, "sites": [["Sr", "1a", 0, 0, 0], ["La", "2g", 0, 0, 0.2028], ["La", "2g", 0, 0, 0.4018], ["In", "1d", 0.5, 0.5, 0.5], ["In", "2h", 0.5, 0.5, 0.106], ["In", "2h", 0.5, 0.5, 0.3039]]}}, "values": {"formation_energy_eV_per_atom": -0.615, "energy_above_hull_meV_per_atom": 26, "cohesive_energy_eV_per_atom": 3.57, "band_gap_eV": 0.0, "states_at_fermi_level_per_eV_per_atom": 0.49, "unenhanced_sommerfeld_coefficient_mJ_per_K2_per_mol_of_atoms": 1.15, "density_g_per_cm3": 6.42, "volume_Å3_per_atom": 31.5, "magnetic_order": "none", "dimensions_of_bonding": 3, "is_polar": false, "nearest_neighbours_Å": {"La–In": 3.4, "Sr–In": 3.51}, "neighbours": {"Sr": "8 In at 3.51 Å, 4 Sr at 3.98 Å and 2 La at 4.00 Å", "La1": "8 In (4 at 3.40 and 4 at 3.47 Å), 5 La (1 at 3.97 and 4 at 3.98 Å) and 1 Sr at 4.00 Å", "La2": "8 In (4 at 3.42 and 4 at 3.43 Å) and 6 La (1 at 3.93, 1 at 3.97 and 4 at 3.98 Å)", "In1": "8 La at 3.43 Å", "In2": "4 La at 3.40 Å and 4 Sr at 3.51 Å", "In3": "8 La (4 at 3.42 and 4 at 3.47 Å)"}, "shortest_distances_of_other_pairs_Å": {"In–In": 3.91}, "lowest_mixture_of_other_formulas": [{"formula": "LaIn", "space_group": "I4/mmm", "share_of_atoms": 0.8, "formation_energy_eV_per_atom": -0.66, "structure_is_from": "our own calculations"}, {"formula": "SrIn", "space_group": "Fdd2", "share_of_atoms": 0.2, "formation_energy_eV_per_atom": -0.564, "structure_is_from": "the Materials Project"}], "energy_above_that_mixture_meV_per_atom": 26}, "notes_on_the_results": {"notes": ["The relaxed crystal is itself among the listed phases, one from Alexandria.", "No lower state came from starting with parallel or opposed spins."]}, "run_times": {"relaxation_and_ground_state": ["The learned potential PET-MAD, first guess at the structure, which DFT may not use (10 atoms): 11 s on 4 vCPUs (AMD EPYC).", "r²SCAN single point, 9 runs (10 atoms): from 12 s (100 k-points, light settings) to 36 s (98 k-points, spin-polarised, light settings) on 4 vCPUs (AMD EPYC), summing to 3.2 min.", "r²SCAN single point, 5 runs (20 atoms, spin-polarised, light settings): from 9 s (49 k-points) to 21 s (81 k-points) on 16 vCPUs (AMD EPYC), summing to 70 s.", "r²SCAN relaxation (10 atoms, 128 k-points, 5 steps): 10 s on 16 vCPUs (AMD EPYC).", "r²SCAN single point with band energies (10 atoms, 144 k-points, bands at 96 k-points): 13 s on 16 vCPUs (AMD EPYC).", "Together these used 38 vCPU-minutes."]}}